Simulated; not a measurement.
{"formula": "MnO(SO4)", "space_group": "Pnma", "property": "electric field gradients and quadrupole couplings", "method": {"name": "r²SCAN+U (U = 1.7 eV on Mn)", "program": "dft", "known_error": "In our tests on 74 crystals, none a known magnet or with a U, 83 quadrupole couplings lay typically 10% from the measured ones, but small ones can be far off, and in four salts with nearly degenerate d orbitals Fe's Mössbauer splittings were mostly 1.6 to 3 times too large."}, "notes": ["The gradients are for atoms at rest. Vzz is the tensor's principal value of largest size. A coupling is the size of eQVzz/h, for the isotope's tabulated quadrupole moment Q (Stone, IAEA, INDC(NDS)-0833, 2021). A site's number counts its element's sites in the structure's order.", "The gradients are those of the magnetic state, whose order, uneven filling of the orbitals or slight distortion can give a site a gradient or an asymmetry that the structure's symmetry forbids. Where it makes a site's atoms differ, the largest is given. An NQR line leaves out the hyperfine field of that order, which would split it.", "The remaining notes are on the crystal's structure and ground state.", "In our tests on oxides, the gap in r²SCAN with a U missed measured ones by 0.5 eV on average, and was about as often too wide as too narrow.", "r²SCAN+U can choose the wrong magnetic order, or give one to a crystal that really has none."], "caution": "The crystal's structure or ground state is in some doubt; see the notes after the results.", "values": {"sites": {"Mn": {"Vzz_1e21_V_per_m2": -17.9, "asymmetry": 0.03, "Vzz_axis": "towards a neighbouring O", "isotope": "55Mn", "quadrupole_coupling_size_MHz": 143, "highest_NQR_line_MHz": 42.8}, "S": {"Vzz_1e21_V_per_m2": 1.32, "asymmetry": 0.57, "isotope": "33S", "quadrupole_coupling_size_MHz": 2.21, "highest_NQR_line_MHz": 1.16}, "O1": {"Vzz_1e21_V_per_m2": 14.8, "asymmetry": 0.24, "isotope": "17O", "quadrupole_coupling_size_MHz": 9.16, "highest_NQR_line_MHz": 2.72}, "O2": {"Vzz_1e21_V_per_m2": 14.6, "asymmetry": 0.24, "isotope": "17O", "quadrupole_coupling_size_MHz": 9.03, "highest_NQR_line_MHz": 2.68}, "O3": {"Vzz_1e21_V_per_m2": 8.49, "asymmetry": 0.24, "isotope": "17O", "quadrupole_coupling_size_MHz": 5.25, "highest_NQR_line_MHz": 1.56}, "O4": {"Vzz_1e21_V_per_m2": 15.1, "asymmetry": 0.32, "isotope": "17O", "quadrupole_coupling_size_MHz": 9.36, "highest_NQR_line_MHz": 2.75}}}, "structure": {"cell": {"a": 6.864, "b": 6.19, "c": 7.143}, "sites": [["Mn", "4c", 0.126, 0.25, 0.245], ["S", "4c", 0.3723, 0.25, 0.6268], ["O", "4c", 0.0554, 0.25, 0.9858], ["O", "4c", 0.196, 0.25, 0.5097], ["O", "4c", 0.3758, 0.25, 0.1827], ["O", "8d", 0.1252, 0.5639, 0.2546]], "relaxed_in": "r²SCAN+U (U = 1.7 eV on Mn)", "starting_structure": "a guess, made by putting other elements into another crystal's structure, and relaxing or resizing it with learned potentials"}, "ground_state": {"method": "r²SCAN+U", "program": "dft", "energy_above_hull_meV_per_atom": 118, "magnetic_order": "antiferromagnetic"}, "notes_on_the_results": {"notes": ["Among the atoms of Mn, Vzz lies along 2 different directions.", "By Löwdin's projections, Mn's d orbitals hold 4.95 electrons, and dxy + dx²−y² − (dxz + dyz)/2 − dz² is −0.34, with z along the axis of Vzz. These counts move charge from anions to cations, so they compare only between sites with like neighbours, and to about 0.03 electron. A positive imbalance makes Vzz more positive, but uneven p orbitals, which aren't counted, often outweigh it.", "The remaining notes are on the crystal's structure and ground state.", "Another structure of this formula, one from the Materials Project in space group P-1, lies 23 meV per atom below the crystal.", "Another structure of this formula, one from the Materials Project in space group C2/c, lies 13 meV per atom below the crystal.", "In rougher runs, whose k-points may differ, another magnetic order lies only 2.7 meV per Mn above the one that is given, and has a gap in r²SCAN+U that is about 0.3 eV narrower."]}, "run_times": {"this_property": ["r²SCAN+U single point with electric field gradients (56 atoms, 64 k-points, spin-polarised): 56 s on 16 vCPUs (AMD EPYC).", "r²SCAN+U single point (56 atoms, 64 k-points, spin-polarised): 93 s on 16 vCPUs (AMD EPYC).", "Together these used 40 vCPU-minutes."]}}